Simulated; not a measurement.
{"formula": "MnSi", "space_group": "P2_1/c", "property": "magnetic ground state among collinear orders", "method": {"name": "r²SCAN", "program": "dft", "known_error": "On metals of V to Ni other than oxides and halides in our tests, it told rightly whether a magnet has a net moment or is an antiferromagnet in 82 of 96, made strong magnets' net moments 14% too large on average, and gave moments to 13 of 22 that have no magnetic order. Its competing phases and elements may have used any of our builds. Put on one zero, their energies agreed within 0.13 meV per atom in nine of ten, but about one magnetic run in fifty ended in another state."}, "notes": ["The moments are spins alone, and a site's is that within a sphere whose radius is about 0.4 of its atom's shortest bond.", "Moments that are too large can reverse the polarisation's sign, as they do in iron.", "In our tests r²SCAN made most magnetic metals' net moments too large, a few by over half. A weak moment can be several times too large, and even a large one may not be real."], "caution": "Some of these results are doubtful; see the notes after them.", "values": {"magnetic_order": "ferromagnetic", "kind_of_order_is_decided_in_this_method": false, "net_moment_μB_per_formula_unit": 1.93, "magnetisation_T": 0.96, "site_moments_μB": {"Mn": 2.07, "Si": -0.13}, "spin_polarisation_at_fermi_level_percent": -72, "list_of_orders": [{"order": "parallel spins", "energy_meV_per_magnetic_atom": 0}, {"order": "spins opposed in none of the Mn–Mn pairs at 2.73 Å, 1/3 at 2.78 Å and half at 2.83 Å", "energy_meV_per_magnetic_atom": 21}, {"order": "spins opposed in half of the Mn–Mn pairs at 2.73 Å, 1/6 at 2.78 Å and half at 2.83 Å", "energy_meV_per_magnetic_atom": 26}, {"order": "spins opposed in all of the Mn–Mn pairs at 2.73 Å, none at 2.78 Å and all at 2.83 Å", "energy_meV_per_magnetic_atom": 31}]}, "measured": ["Measured on MnSi (cubic B20, P213): ordered moment 0.4 μB (for Mn, 0 K).", "Measured on MnSi (B20, P213): ordered moment 0.4 μB (for Mn, approximate, low-temperature helical phase).", "Measured on MnSi (P213): saturation magnetisation 0.188 T (field-induced saturation, low temperature).", "Measured on MnSi (B20, P213): saturation magnetisation 0.205 T (bulk).", "Measured on MnSi (cubic B20, P213): saturation moment per atom 0.2 μB (single crystal, SQUID magnetometry).", "Measured on MnSi (B20, P213): saturation moment per atom 0.2 μB (spontaneous moment per Mn; helimagnetic in zero field)."], "structure": {"cell": {"a": 4.489, "b": 4.508, "c": 5.3, "beta": 119.09}, "sites": [["Mn", "4e", 0.1854, 0.1407, 0.3941], ["Si", "4e", 0.3197, 0.6435, 0.5876]], "relaxed_in": "r²SCAN", "starting_structure": "a calculated one from the Alexandria database"}, "ground_state": {"method": "r²SCAN", "program": "dft", "energy_above_hull_meV_per_atom": 92}, "notes_on_the_results": {"notes": ["By their coarse meshes of k-points, the list's energies can be several meV off.", "The polarisation is averaged over about 0.1 eV, and is negative since it favours the minority spin.", "The crystal lies 92 meV per atom above another structure of this formula, a measured one (COD 9013972) in space group P2_13.", "The magnetic order is undecided, since the lowest states are too close to rank with confidence. One of them has opposed spins and no net moment, and the values are for another.", "This is the lowest state found from 21 collinear starts. The list's distances and energies, per Mn, are from rougher runs with fewer k-points, on the structure relaxed from parallel spins. With the two compared states relaxed and with the full k-points, the best other state lies 1.4 meV per Mn higher. The list leaves out further states, from +41 up.", "The best other state, which lay at +21 meV per Mn in the rougher runs, has relaxed into a structure that differs from the ground state's by a strain of up to 2.1% and shifts of up to 0.05 Å. A start with parallel spins that is relaxed from there reaches no clearly lower form."]}}